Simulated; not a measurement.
{"formula": "RbBe2(BO3)F2", "space_group": "R-3c", "property": "dielectric response", "method": {"name": "r²SCAN perturbation theory, at 0 K", "program": "dft", "known_error": "In our tests against measurements, in r²SCAN, electronic permittivities of main-group and closed-shell compounds were typically 4% too high (65 crystals), and static ones under 20 were 4% off (85, mostly measured at room temperature)."}, "notes": ["The indices and the reflectance, at normal incidence, hold well below the gap and above the vibrations, and the polarisability is by Clausius and Mossotti's relation. A single permittivity is a mean over directions, and the single index and the reflectance follow from the mean electronic permittivity. The principal indices are listed lowest first, and the birefringence is their spread.", "Tensors have x along a and y in the plane of a and b, and a Born tensor is that of the atom at its site's listed position, with a row for each direction of the field.", "The listed frequencies are harmonic, at Γ and transverse, with each degenerate set given once. Stability away from Γ wasn't calculated.", "The remaining notes are on the crystal's structure and ground state.", "The gap in r²SCAN is typically 20 to 30% too narrow, by our tests."], "values": {"static_permittivity": 4.84, "electronic_permittivity": 2.16, "ionic_permittivity": 2.68, "refractive_index": 1.47, "principal_refractive_indices": [1.422, 1.493, 1.493], "birefringence": 0.071, "reflectance_below_the_gap": 0.036, "electronic_polarisability_Å3_per_formula_unit": 7.5, "static_permittivity_tensor": [[4.84, 0, 0], [0, 4.84, 0], [0, 0, 4.85]], "electronic_permittivity_tensor": [[2.23, 0, 0], [0, 2.23, 0], [0, 0, 2.02]], "born_charges_e": [{"site": "Rb", "mean": 1.23}, {"site": "Be", "mean": 1.81, "tensor": [[1.91, 0.14, 0], [-0.14, 1.91, 0], [0, 0, 1.62]]}, {"site": "B", "mean": 2.02, "tensor": [[2.72, 0, 0], [0, 2.72, 0], [0, 0, 0.62]]}, {"site": "O", "mean": -1.59, "tensor": [[-2.33, 0, 0], [0, -1.62, 0.19], [0, 0.19, -0.83]]}, {"site": "F", "mean": -1.05, "tensor": [[-0.93, -0.03, 0], [0.03, -0.93, 0], [0, 0, -1.31]]}], "infrared_active_frequencies_cm-1": [55, 81, 90, 137, 214, 353, 404, 593, 656, 726, 745, 792, 860, 1306], "permittivity_that_each_adds": [0.04, 0.23, 0.76, 0.43, 0.11, 0.12, 0.0, 0.0, 0.02, 0.0, 0.55, 0.07, 0.18, 0.18], "other_optical_frequencies_cm-1": [58, 75, 91, 132, 219, 347, 350, 354, 404, 594, 656, 726, 745, 792, 883, 883, 967, 990, 990, 1306], "highest_polar_longitudinal_frequency_cm-1": 1398}, "measured": ["Measured on RbBe2BO3F2 (R32): size of the birefringence 0.073 (at 694.3 nm).", "Measured on RbBe2BO3F2 (R32): size of the birefringence 0.0751 (single crystal, at 546 nm).", "Measured on RbBe2BO3F2 (R32): size of the birefringence 0.078 (at 400 nm)."], "structure": {"cell": {"a": 4.442, "c": 39.535}, "sites": [["Rb", "6b", 0, 0, 0], ["Be", "12c", 0, 0, 0.0976], ["B", "6a", 0, 0, 0.25], ["O", "18e", 0.3087, 0, 0.25], ["F", "12c", 0, 0, 0.1362]], "relaxed_in": "r²SCAN", "starting_structure": "a calculated one from the Open Quantum Materials Database"}, "ground_state": {"method": "r²SCAN", "program": "dft", "energy_above_hull_meV_per_atom": 0, "magnetic_order": "none"}, "notes_on_the_results": {"notes": ["Of the 2.68 that the ions add to the mean permittivity, 0.76 comes from the vibration at 90 cm⁻¹ (kinetic energy 57% Rb, 22% O and 11% F), 0.55 from that at 745 cm⁻¹ (82% Be and 17% O) and 0.43 from that at 137 cm⁻¹ (55% F, 25% Rb and 19% O). The lowest vibration that adds 0.1 or more is at 81 cm⁻¹ (58% Rb and 30% O), and adds 0.23. The polar vibrations' mean frequency, weighted by what each adds and taken over inverse squares, is 130 cm⁻¹. That leaves out those under 81 cm⁻¹, which together add only 0.04.", "The lowest optical vibration's kinetic energy is 70% Rb, 14% O and 13% F, and the highest one's 74% B and 25% O.", "The structure's symmetry forbids piezoelectricity."]}, "run_times": {"this_property": ["r²SCAN DFPT Γ-point phonons, permittivity and Born charges with their ground state (18 atoms, 49 k-points, further k-points of its own for the field's response): 20 s on 16 vCPUs (Intel Xeon)."]}}